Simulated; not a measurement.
{"material": "amorphous Al₃O₃N", "defect": "interstitial Cu", "method": "These results are calculated by density functional theory, in the hybrid HSE06 unless a key names another functional. The film is modelled by 6 periodic cells, with no surface, which were chosen from 12 for a low energy and a wide gap. First the learned potential PET-MAD-S 1.6 quenched them from the melt at about 60 K/ps, with springs to keep hot anions from pairing. r²SCAN then aged each by keeping whichever of over 100 local disturbances lowered it, and r²SCAN+rVV10 relaxed it to zero stress. Plain r²SCAN then relaxed its atoms once more. Each site is a random hollow of a cell. The film only relaxes about the defect, and isn't melted or annealed with it, so an impurity that was there during growth may be bonded otherwise. The search can move the defect by a bond or more, and to another place at each charge. Our plane-wave PAW DFT code relaxed each charge at fixed volume and spin, first in r²SCAN (500 eV) from distorted starts and from the neighbouring charges' structures, and then in HSE06 (450 eV) from the best of those, and at some sites also from the bond that two holes make in the cell with nothing added, at the k-point (¼, ¼, ¼), with Γ too for the band edges. Spin–orbit coupling and zero-point motion are left out. Charged cells have Kumagai and Oba's correction, and vertical levels that of Gake et al., both in our own code, with the film's dielectric constants from perturbation theory in r²SCAN, at Γ in one to three of its cells. A carrier that is trapped away from the defect gets a point charge of its own, even in a neutral cell. Where such a neutral has one pair and no spin, the defect's point charge is shifted by the dipole of the ions' moves. With a distant carrier the correction is rough, and can be off by more than the error stated below.", "known_error": "In our tests, mostly on vacancies, H and main-group guests in oxides and nitrides, a site's thermodynamic level in HSE06 moved by 0.05 eV in VASP at the same structures (root mean square), by 0.2 in a cell four times as large, and by 0.2 with 60% more starts, which moved a mean of six sites by 0.1. Most hardly moved, and a few by 1 eV or more. Those starts moved HSE06's vertical levels by 0.4 eV, and formation energies in both HSE06 and r²SCAN by 0.2, apart from two sites in Si₃N₄. Where we compared them, HSE06's gaps of such cells lay from about 1.5 eV under measured ones (SiO₂ and AlN) to about 1 over (Nb₂O₅), so whether a level near an edge is in a real film's gap isn't settled.", "check_against_measurements": "We found no measured level of an identified defect in an amorphous nitride. In HSE06, eleven vertical levels in amorphous oxides were 0.9 eV from measured absorption, photoemission and detrapping energies (root mean square), which misses our bar of 0.6, though an absorption also has the attraction that these leave out. The error in a change was 1.2 eV, against 2.1 for predicting none. HSE06's thermodynamic levels in two silicate glasses failed against redox potentials in melts: under 80% of pairs were in order, and changes were worse than predicting none. A melt compensates each charge and these cells don't, and the errors follow the defect's charge, by about 1 eV for each unit.", "definitions": "A level is the Fermi level at which two relaxed charges are equal in energy, whatever barrier lies between them. A vertical level keeps the atoms of its first charge, and has no attraction between electron and hole. Each method's edges are its own highest filled and lowest empty levels of the same cell with nothing added. They can be tail states, and they and the film's own traps can lie on the miscoordinated atoms that a fast quench leaves. U is the level at which a charge gains an electron less that at which it loses one. It is given only at sites where every carrier is on or beside the defect, and the spin on the Cu changes in both steps with no bond between anions made or broken, so its mean needn't be the difference of the mean levels. A carrier counts as spread if under about half of it lies in a sphere of 15 atoms' volume. So small a cell can't hold a shallow, hydrogen-like state. A state with no unpaired electron is spin-restricted. Some vertical levels' final states were also tried with two unpaired electrons, of parallel or opposed spins, and the lowest that is on or beside the defect counts. Each method has its own state of each charge, which is the lowest that it found before any correction, except that one with a spread carrier has to be 0.7 eV lower to count, and one with a carrier trapped elsewhere 0.5 eV. Charges that weren't tried can be lower, as the film itself can trap further carriers. A bond is any contact within 0.45 Å of the covalent radii's sum that no third atom bridges at over 80°. But two cations, or two anions, that have two N or O neighbours in common count as bonded only if they share a filled orbital near the gap. Formation energies have the Fermi level at the method's own valence edge, and exchange atoms with fcc Cu. They leave out what the glass itself gained, where undoing the defect shows a gain. If the Cu held all the change, its formal valence would be the charge.", "charges_tried": ["+3", "+2", "+1", "0", "−1"], "sites": 6, "levels": [{"charges": "+3/+2", "above_valence_edge_in_hse06_ev": null, "below_conduction_edge_in_hse06_ev": null, "above_valence_edge_by_site_in_hse06_ev": [1.37, null, 1.4, -0.32, null, 0.07], "above_valence_edge_where_all_carriers_are_on_or_beside_the_defect_in_hse06_ev": null, "above_valence_edge_in_r2scan_ev": null, "notes_on_hse06": ["At 2 of the 6 sites a carrier lies mainly on the film's atoms beyond the defect's first neighbours at charge +3, in a trap that the film has anyway or that the defect made.", "At 1 of the 6 sites a carrier lies mainly on the film's atoms beyond the defect's first neighbours at charge +3 and +2, in a trap that the film has anyway or that the defect made.", "At 1 of the 6 sites there is no value, as at charge +3 two holes may do better in the bond that they make in the cell with nothing added, which the search didn't settle.", "At 1 of the 6 sites it lies below the valence edge, so charge +3 is at best metastable.", "At 1 of the 6 sites there is no value, as our model of point charges can't reliably place the carriers of charge +3."]}, {"charges": "+2/+1", "above_valence_edge_in_hse06_ev": {"mean": 0.9, "standard_deviation": 0.46, "sites": 6}, "below_conduction_edge_in_hse06_ev": {"mean": 3.67, "standard_deviation": 0.23, "sites": 6}, "above_valence_edge_by_site_in_hse06_ev": [1.12, 1.43, 1.04, 1.06, 0.62, 0.13], "above_valence_edge_where_all_carriers_are_on_or_beside_the_defect_in_hse06_ev": {"mean": 0.92, "standard_deviation": 0.55, "sites": 4}, "above_valence_edge_in_r2scan_ev": {"mean": 0.24, "standard_deviation": 0.46, "sites": 6}, "notes_on_hse06": ["At 2 of the 6 sites a carrier lies mainly on the film's atoms beyond the defect's first neighbours at charge +2, in a trap that the film has anyway or that the defect made."]}, {"charges": "+1/0", "above_valence_edge_in_hse06_ev": {"mean": 3.91, "standard_deviation": 0.68, "sites": 6}, "below_conduction_edge_in_hse06_ev": {"mean": 0.66, "standard_deviation": 0.47, "sites": 6}, "above_valence_edge_by_site_in_hse06_ev": [4.86, 4.14, 4.12, 3.67, 3.89, 2.78], "above_valence_edge_in_r2scan_ev": {"mean": 3.15, "standard_deviation": 0.63, "sites": 6}, "notes_on_hse06": ["At 1 of the 6 sites it lies above the conduction edge, so charge 0 is at best metastable."]}, {"charges": "0/−1", "above_valence_edge_in_hse06_ev": {"mean": 3.54, "standard_deviation": 0.5, "sites": 6}, "below_conduction_edge_in_hse06_ev": {"mean": 1.03, "standard_deviation": 0.55, "sites": 6}, "above_valence_edge_by_site_in_hse06_ev": [4.17, 2.9, 3.73, 3.22, 4.01, 3.23], "above_valence_edge_in_r2scan_ev": {"mean": 2.82, "standard_deviation": 0.49, "sites": 6}}, {"charges": "+3/+1", "above_valence_edge_in_hse06_ev": null, "below_conduction_edge_in_hse06_ev": null, "above_valence_edge_by_site_in_hse06_ev": [1.25, null, 1.22, 0.37, null, 0.1], "above_valence_edge_where_all_carriers_are_on_or_beside_the_defect_in_hse06_ev": null, "above_valence_edge_in_r2scan_ev": null, "notes_on_hse06": ["At 3 of the 6 sites a carrier lies mainly on the film's atoms beyond the defect's first neighbours at charge +3, in a trap that the film has anyway or that the defect made.", "At 1 of the 6 sites there is no value, as at charge +3 two holes may do better in the bond that they make in the cell with nothing added, which the search didn't settle.", "At 1 of the 6 sites there is no value, as our model of point charges can't reliably place the carriers of charge +3."]}, {"charges": "+1/−1", "above_valence_edge_in_hse06_ev": {"mean": 3.73, "standard_deviation": 0.52, "sites": 6}, "below_conduction_edge_in_hse06_ev": {"mean": 0.84, "standard_deviation": 0.41, "sites": 6}, "above_valence_edge_by_site_in_hse06_ev": [4.52, 3.52, 3.93, 3.44, 3.95, 3.0], "above_valence_edge_in_r2scan_ev": {"mean": 2.98, "standard_deviation": 0.49, "sites": 6}}], "vertical_levels": [{"from_charge": "+3", "to_charge": "+2", "above_valence_edge_in_hse06_ev": null, "below_conduction_edge_in_hse06_ev": null, "above_valence_edge_by_site_in_hse06_ev": [null, null, null, 1.06, null, null], "notes_on_hse06": ["At 5 of the 6 sites there is no value, as a carrier lay away from the defect, the orbital nearest the gap wasn't the defect's, the changed state wasn't found on it, a calculation failed, or a relaxed state is in doubt. Any mean leaves such sites out."]}, {"from_charge": "+2", "to_charge": "+3", "above_valence_edge_in_hse06_ev": {"mean": -1.16, "sites": 1}, "below_conduction_edge_in_hse06_ev": {"mean": 5.93, "sites": 1}, "above_valence_edge_by_site_in_hse06_ev": [null, -1.16, null, null, null, null], "notes_on_hse06": ["At 5 of the 6 sites there is no value, as a carrier lay away from the defect, the orbital nearest the gap wasn't the defect's, the changed state wasn't found on it, a calculation failed, or a relaxed state is in doubt. Any mean leaves such sites out.", "At 1 of the 6 sites it lies within the valence band."]}, {"from_charge": "+2", "to_charge": "+1", "above_valence_edge_in_hse06_ev": {"mean": 2.47, "standard_deviation": 0.28, "sites": 4}, "below_conduction_edge_in_hse06_ev": {"mean": 2.08, "standard_deviation": 0.27, "sites": 4}, "above_valence_edge_by_site_in_hse06_ev": [null, 2.67, 2.44, 2.69, null, 2.09], "notes_on_hse06": ["At 2 of the 6 sites there is no value, as a carrier lay away from the defect, the orbital nearest the gap wasn't the defect's, the changed state wasn't found on it, or a calculation failed. Any mean leaves such sites out."]}, {"from_charge": "+1", "to_charge": "+2", "above_valence_edge_in_hse06_ev": {"mean": -0.43, "standard_deviation": 0.44, "sites": 4}, "below_conduction_edge_in_hse06_ev": {"mean": 5.13, "standard_deviation": 0.37, "sites": 4}, "above_valence_edge_by_site_in_hse06_ev": [null, 0.09, -0.43, -0.4, -0.99, null], "notes_on_hse06": ["At 2 of the 6 sites there is no value, as a carrier lay away from the defect, the orbital nearest the gap wasn't the defect's, the changed state wasn't found on it, or a calculation failed. Any mean leaves such sites out.", "At 3 of the 6 sites it lies within the valence band."]}, {"from_charge": "+1", "to_charge": "0", "above_valence_edge_in_hse06_ev": {"mean": 4.25, "sites": 1}, "below_conduction_edge_in_hse06_ev": {"mean": -0.28, "sites": 1}, "above_valence_edge_by_site_in_hse06_ev": [null, null, null, null, null, 4.25], "notes_on_hse06": ["At 5 of the 6 sites there is no value, as a carrier lay away from the defect, the orbital nearest the gap wasn't the defect's, the changed state wasn't found on it, or a calculation failed. Any mean leaves such sites out.", "At 1 of the 6 sites it lies within the conduction band."]}, {"from_charge": "0", "to_charge": "+1", "above_valence_edge_in_hse06_ev": {"mean": 2.07, "standard_deviation": 0.61, "sites": 6}, "below_conduction_edge_in_hse06_ev": {"mean": 2.51, "standard_deviation": 0.55, "sites": 6}, "above_valence_edge_by_site_in_hse06_ev": [2.83, 1.48, 2.33, 1.81, 2.61, 1.34]}, {"from_charge": "0", "to_charge": "−1", "above_valence_edge_in_hse06_ev": {"mean": 4.56, "standard_deviation": 0.36, "sites": 4}, "below_conduction_edge_in_hse06_ev": {"mean": 0.0, "standard_deviation": 0.38, "sites": 4}, "above_valence_edge_by_site_in_hse06_ev": [null, 4.39, 5.1, 4.36, null, 4.4], "notes_on_hse06": ["At 2 of the 6 sites there is no value, as a carrier lay away from the defect, the orbital nearest the gap wasn't the defect's, the changed state wasn't found on it, or a calculation failed. Any mean leaves such sites out.", "At 2 of the 6 sites it lies within the conduction band."]}, {"from_charge": "−1", "to_charge": "0", "above_valence_edge_in_hse06_ev": {"mean": 1.93, "standard_deviation": 0.5, "sites": 6}, "below_conduction_edge_in_hse06_ev": {"mean": 2.65, "standard_deviation": 0.65, "sites": 6}, "above_valence_edge_by_site_in_hse06_ev": [2.82, 1.62, 1.35, 2.05, 1.78, 1.93]}], "u_by_charge_in_hse06_ev": {"+2": null, "+1": {"mean": 2.76, "standard_deviation": 0.22, "sites": 4}, "0": {"mean": -0.37, "standard_deviation": 0.6, "sites": 6}}, "states_in_hse06": [{"charge": "+3", "sites_by_where_its_carriers_lie": null, "sites_where_it_is_the_lowest_of_the_charges_tried_somewhere_in_the_gap": 3, "sites_where_the_lowest_charge_is_unknown_as_one_has_no_energy": 2, "sites_by_unpaired_electrons": null, "sites_by_element_with_most_spin": null, "sites_with_a_new_bond_between_anions": null, "bonds_of_the_added_Cu": null, "formation_energy_in_r2scan_ev": null}, {"charge": "+2", "sites_by_where_its_carriers_lie": {"on or beside the defect": 4, "some trapped elsewhere in the film": 2}, "sites_where_it_is_the_lowest_of_the_charges_tried_somewhere_in_the_gap": 2, "sites_where_the_lowest_charge_is_unknown_as_one_has_no_energy": 2, "sites_by_unpaired_electrons": {"1": 6}, "sites_by_element_with_most_spin": {"Cu": 4, "N": 2}, "the_guests_spin_and_bonds_are_of": "the 4 of these sites with no carrier elsewhere", "spin_on_the_added_Cu_where_the_state_has_unpaired_electrons": {"mean": 0.67, "standard_deviation": 0.05, "sites": 4}, "bonds_of_the_added_Cu": {"O": {"mean_number": 2.8, "mean_length_angstrom": 2.04}, "N": {"mean_number": 1.2, "mean_length_angstrom": 2.0}}, "formation_energy_in_r2scan_ev": {"mean": -0.22, "standard_deviation": 0.62, "sites": 6}}, {"charge": "+1", "sites_by_where_its_carriers_lie": {"on or beside the defect": 6}, "sites_where_it_is_the_lowest_of_the_charges_tried_somewhere_in_the_gap": 4, "sites_where_the_lowest_charge_is_unknown_as_one_has_no_energy": 2, "sites_by_unpaired_electrons": {"0": 6}, "bonds_of_the_added_Cu": {"O": {"mean_number": 1.8, "mean_length_angstrom": 2.04}, "N": {"mean_number": 1.0, "mean_length_angstrom": 1.98}, "Al": {"mean_number": 0.5, "mean_length_angstrom": 2.54}}, "formation_energy_in_r2scan_ev": {"mean": 0.02, "standard_deviation": 0.46, "sites": 6}}, {"charge": "0", "sites_by_where_its_carriers_lie": {"on or beside the defect": 6}, "sites_where_it_is_the_lowest_of_the_charges_tried_somewhere_in_the_gap": 1, "sites_where_the_lowest_charge_is_unknown_as_one_has_no_energy": 2, "sites_by_unpaired_electrons": {"1": 6}, "sites_by_element_with_most_spin": {"Cu": 6}, "spin_on_the_added_Cu_where_the_state_has_unpaired_electrons": {"mean": 0.36, "standard_deviation": 0.05, "sites": 6}, "bonds_of_the_added_Cu": {"O": {"mean_number": 1.7, "mean_length_angstrom": 2.14}, "Al": {"mean_number": 1.5, "mean_length_angstrom": 2.5}, "N": {"mean_number": 0.7, "mean_length_angstrom": 2.03}}, "formation_energy_in_r2scan_ev": {"mean": 3.17, "standard_deviation": 0.55, "sites": 6}}, {"charge": "−1", "sites_by_where_its_carriers_lie": {"on or beside the defect": 6}, "sites_where_it_is_the_lowest_of_the_charges_tried_somewhere_in_the_gap": 4, "sites_where_the_lowest_charge_is_unknown_as_one_has_no_energy": 2, "sites_by_unpaired_electrons": {"0": 6}, "bonds_of_the_added_Cu": {"Al": {"mean_number": 2.7, "mean_length_angstrom": 2.5}, "O": {"mean_number": 1.2, "mean_length_angstrom": 2.18}, "N": {"mean_number": 0.8, "mean_length_angstrom": 2.2}}, "formation_energy_in_r2scan_ev": {"mean": 5.99, "standard_deviation": 0.65, "sites": 6}}], "film": {"cells": 6, "atoms_in_a_cell": {"Al": 48, "N": 16, "O": 48}, "atoms_of_all_its_cells_by_number_of_bonds_in_r2scan": {"Al": {"4": 186, "5": 93, "6": 9}, "N": {"3": 4, "4": 92}, "O": {"2": 8, "3": 255, "4": 25}}, "density_in_r2scan_rvv10_g_per_cm3": 3.16, "static_dielectric_constant_in_r2scan": 9.03, "electronic_dielectric_constant_in_r2scan": 3.19, "gap_in_hse06_ev": 4.57, "gap_in_r2scan_ev": 3.68, "cells_found_to_trap_one_hole_stably_with_nothing_added_in_hse06": "6 of 6", "level_of_that_hole_above_valence_edge_in_hse06_ev": {"mean": 0.97, "standard_deviation": 0.38, "sites": 6}, "cells_found_to_trap_one_electron_stably_with_nothing_added_in_hse06": "0 of 6"}, "run_times": ["a batch of r²SCAN relaxations in our DFT code, 180 runs (112 to 113 atoms): 11 to 535 s each on 16 vCPUs (AMD EPYC).", "a batch of r²SCAN single points in our DFT code, 6 runs (112 atoms): 9 to 14 s each on 16 vCPUs (AMD EPYC).", "a batch of HSE06 relaxations in our DFT code, 43 runs (112 to 113 atoms): 49 to 722 s each on 16 vCPUs (AMD EPYC, Intel Xeon).", "a batch of HSE06 single points in our DFT code, 12 runs (112 to 113 atoms): 21 to 760 s each on 16 vCPUs (AMD EPYC).", "a further r²SCAN relaxation in our DFT code, 7 runs (113 atoms): 23 to 86 s each on 16 vCPUs (Intel Xeon).", "a further HSE06 single point in our DFT code, 2 runs (113 atoms): 866 to 1,047 s each on 8 vCPUs (Intel Xeon).", "a further HSE06 relaxation in our DFT code, 7 runs (113 atoms): 110 to 866 s each on 16 vCPUs (Intel Xeon)."]}